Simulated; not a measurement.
{"formula": "Sr2GaSnBi", "space_group": "Pmmn", "property": "relaxed structure and formation energy", "method": {"name": "r²SCAN+rVV10", "program": "dft"}, "notes": ["A learned potential took the relaxation's first steps, and DFT finished it. No distortion of lower symmetry was looked for, except any that an order of spins or orbitals brings, so the crystal may be unstable against one.", "The hull is built from a list of measured and predicted phases of these elements, in the same method. Most of those were relaxed by a learned potential and then loosely by DFT, which in a few left the potential's cell as it was.", "Without spin–orbit coupling, which lowers free atoms of Tl, Pb, Bi and Po, the cohesive energy is too high.", "The states at the Fermi level are averaged over about 0.1 eV.", "Our list of phases has no other structure of this formula, so none was compared."], "values": {"formation_energy_eV_per_atom": -0.739, "energy_above_hull_meV_per_atom": 67, "cohesive_energy_eV_per_atom": 3.33, "band_gap_eV": 0.0, "states_at_fermi_level_per_eV_per_atom": 0.2, "unenhanced_sommerfeld_coefficient_mJ_per_K2_per_mol_of_atoms": 0.46, "density_g_per_cm3": 5.78, "volume_Å3_per_atom": 32.92, "magnetic_order": "none", "formation_energy_with_spin_orbit_eV_per_atom": -0.736, "band_gap_with_spin_orbit_eV": 0.0, "states_at_fermi_level_with_spin_orbit_per_eV_per_atom": 0.26, "dimensions_of_bonding": 3, "is_polar": false, "nearest_neighbours_Å": {"Ga–Sn": 2.69, "Ga–Bi": 2.73, "Sr–Bi": 3.41}, "neighbours": {"Sr": "3 Bi (2 at 3.41 and 1 at 3.42 Å), 3 Sn (2 at 3.47 and 1 at 3.63 Å) and 3 Ga (2 at 3.49 and 1 at 3.61 Å)", "Ga": "2 Sn at 2.69 Å, 1 Bi at 2.73 Å and 6 Sr (4 at 3.49 and 2 at 3.61 Å)", "Sn": "2 Ga at 2.69 Å (116° apart) and 6 Sr (4 at 3.47 and 2 at 3.63 Å)", "Bi": "1 Ga at 2.73 Å and 6 Sr (4 at 3.41 and 2 at 3.42 Å)"}, "lowest_mixture_of_other_formulas": [{"formula": "Sr4Bi3", "space_group": "Pbam", "share_of_atoms": 0.3, "formation_energy_eV_per_atom": -1.121, "structure_is_by_analogy": true}, {"formula": "SrSn2", "space_group": "P6_3mc", "share_of_atoms": 0.3, "formation_energy_eV_per_atom": -0.627, "structure_is_by_analogy": true}, {"formula": "SrGa4", "space_group": "I4/mmm", "share_of_atoms": 0.25, "formation_energy_eV_per_atom": -0.492, "structure_is_from": "the Materials Project"}, {"formula": "Sr11Bi10", "space_group": "I4/mmm", "share_of_atoms": 0.15, "formation_energy_eV_per_atom": -1.06, "structure_is_from": "the Materials Project"}], "energy_above_that_mixture_meV_per_atom": 67}, "structure": {"origin_choice": 2, "cell": {"a": 4.555, "b": 8.791, "c": 8.221}, "sites": [["Sr", "4e", 0.25, 0.4994, 0.237], ["Ga", "2a", 0.25, 0.25, 0.5855], ["Sn", "2b", 0.25, 0.75, 0.5884], ["Bi", "2a", 0.25, 0.25, 0.9175]], "relaxed_in": "r²SCAN+rVV10", "before_relaxation": {"source": "a calculated one from the Alexandria database", "space_group": "Pmmn", "origin_choice": 2, "cell": {"a": 4.603, "b": 8.948, "c": 8.258}, "sites": [["Sr", "4e", 0.25, 0.5028, 0.2403], ["Ga", "2a", 0.25, 0.25, 0.5839], ["Sn", "2b", 0.25, 0.75, 0.5954], ["Bi", "2a", 0.25, 0.25, 0.9218]]}}, "notes_on_the_results": {"notes": ["The values with spin–orbit coupling rest on a further run, with no atom moved. All the others leave it out. The coupling's change in the states at the Fermi level is only rough, above all near a band's edge, since its tetrahedra aren't corrected for the bands' curvature.", "The formation energy is relative to fcc Sr (ferromagnetic in r²SCAN+rVV10, unlike the real metal; the moments lower that metal by about 8 meV per Sr atom), α-Ga, grey Sn and rhombohedral Bi.", "The Sr₄Bi₃ in the mixture lies 22 meV per atom below a measured form, which is in space group I-43d (COD 4344124).", "No moments survive from a start with parallel spins.", "It has no gap, as the valence and conduction bands overlap, by at least 0.61 eV.", "With spin–orbit coupling it has no gap, as the valence and conduction bands overlap by at least 0.32 eV. Without it there is none, as they overlap by at least 0.61 eV. The two overlaps come from different k-points, so a change in them needn't all be the coupling's."], "on_the_method": {"known_error": "On compounds with a large volume per atom in our tests, it missed measured formation enthalpies by 0.06 eV per atom and volumes by 1.7% on average. Its competing phases and elements may have used any of our builds. Put on one zero, their energies agreed within 0.13 meV per atom in nine of ten, but about one magnetic run in fifty ended in another state."}}, "run_times": {"relaxation_and_ground_state": ["The learned potential PET-MAD, first guess at the structure, which DFT may not use (10 atoms): 11 s on 4 vCPUs (AMD EPYC).", "r²SCAN+rVV10 single point, 2 runs (10 atoms): 14 s (108 k-points, light settings) and 26 s (45 k-points, spin-polarised) on 4 vCPUs (AMD EPYC).", "r²SCAN+rVV10 single point, 2 runs (10 atoms): 9 s (108 k-points, spin-polarised, light settings) and 11 s (270 k-points) on 16 vCPUs (AMD EPYC).", "r²SCAN+rVV10 relaxation (10 atoms, 108 k-points, 6 steps): 15 s on 16 vCPUs (AMD EPYC).", "r²SCAN+rVV10 single point with band energies, 4 runs (10 atoms, 160 k-points): from 9 s (bands at 19 k-points) to 21 s (bands at 407 k-points) on 16 vCPUs (AMD EPYC), summing to 55 s.", "r²SCAN+rVV10 single point with density of states (10 atoms, 72 k-points, 576-point k-mesh for the density of states): 14 s on 16 vCPUs (AMD EPYC).", "r²SCAN+rVV10+SOC single point with density of states (10 atoms, 72 k-points, 576-point k-mesh for the density of states): 39 s on 16 vCPUs (AMD EPYC).", "r²SCAN+rVV10+SOC single point with band energies (10 atoms, 72 k-points, bands at 14 k-points): 18 s on 16 vCPUs (AMD EPYC).", "Together these used 46 vCPU-minutes."]}}